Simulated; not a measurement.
{"material": "amorphous Ge₃₀Te₇₀", "family": "chalcogenide glasses", "design": {"Ge": 30, "As": 0, "Sb": 0, "Si": 0, "Ga": 0, "chalcogens": {"Te": 100}}, "nominal_atomic_percent": {"Ge": 30, "Te": 70.0}, "method": "A learned potential (a NEP fitted to r²SCAN-D3) cooled 16 melts of about 400 atoms from 1400 K at 0.5 K/ps in LAMMPS. The melts were cooled under 0.1 GPa, which was then released. The densities and neighbours are the potential's, at 300 K, over the 16 that stayed amorphous. The mean coordination counts an atom's neighbours, which lie within 1.18 times the sum of the covalent radii. The neighbours are counted in the same way. The rest are means over small cells, which the potential quenched faster. r²SCAN-D3 in the DFT code relaxed the atoms without spin, in a cell whose volume the potential had set, and HSE06 was run on the result. A gap lies between a cell's highest filled and lowest empty levels at Γ. The gap without tail states leaves about four orbitals per hundred atoms out of each band. The formation energy is from the elements' crystals, with no correction. The quench is many orders of magnitude faster than any real melt's, and the glass has no hydrogen or pores, so a deposited film may be denser or lighter. This composition may crystallise or unmix when it is really melted. In tests r²SCAN-D3 lowered the potential's resting cells by 20 to 75 meV/atom, so the potential's structures are approximate.", "check_against_measurements": {"summary": "This method's density was compared with 44 bulk chalcogenide glasses. It was 5% low on average and 12% low at worst, and a change between any two was off by 4.4% (root mean square). Between like glasses of one series it did no better than keeping the volume of an atom constant. The error follows the composition, for a reason that is unchecked. Ge–As–Se glasses with at most 25% Ge and at least 60% Se were 6 to 10% too light and GeS₂ 12%, while selenides with 33 to 40% Ge were within 2%, glasses with Ga within about 3%, and tellurides 0 to 5% too light. The number density is the same quantity over the known mean mass, so it has the same errors. No deposited film was compared, and nor was any gap, formation energy or coordination number.", "properties": {"density": {"bar": "met", "least_change_taken_as_resolved": "13%"}, "number density": {"bar": "met", "least_change_taken_as_resolved": "13%"}}}, "density_g_per_cm3": {"mean": 5.301, "standard_error": 0.01}, "atoms_per_nm3": {"mean": 28.73, "standard_error": 0.052}, "mean_coordination": {"mean": 2.718, "standard_error": 0.007}, "formation_energy_ev_per_atom": {"mean": 0.059, "standard_error": 0.002}, "r2scan_gap_ev": {"mean": 0.427, "standard_error": 0.031}, "r2scan_gap_without_tail_states_ev": {"mean": 0.868, "standard_error": 0.014}, "hse06_gap_ev": {"mean": 0.649, "standard_error": 0.053}, "hse06_gap_without_tail_states_ev": {"mean": 1.168, "standard_error": 0.019}, "each_glass_density_g_per_cm3": [5.287, 5.249, 5.369, 5.306, 5.374, 5.268, 5.312, 5.252, 5.251, 5.264, 5.316, 5.297, 5.321, 5.328, 5.295, 5.323], "neighbours": {"Ge": {"Ge": {"number": 0.247, "distance_angstrom": 2.544}, "Te": {"number": 3.605, "distance_angstrom": 2.681}}, "Te": {"Ge": {"number": 1.545, "distance_angstrom": 2.681}, "Te": {"number": 0.687, "distance_angstrom": 2.882}}}, "small_cells": {"asked": 6, "relaxed": 6, "with_hse06": 6, "whose_relaxation_ended_early": 0, "with_crystalline_order": 0}, "run_times": ["a learned potential's quench at 0.5 K/ps in LAMMPS, 4 melts to a run, 4 runs (400 atoms): 4,807 to 5,590 s each on 4 vCPUs (AMD EPYC).", "a learned potential's quench of 6 small cells in LAMMPS (80 atoms): 298 s on 4 vCPUs (AMD EPYC).", "r²SCAN-D3 relaxation, 6 runs (80 atoms): 121 to 449 s each on 16 vCPUs (AMD EPYC, Intel Xeon).", "r²SCAN-D3 single point, 6 runs (80 atoms): 13 to 29 s each on 16 vCPUs (AMD EPYC, Intel Xeon).", "HSE06 single point, 6 runs (80 atoms): 31 to 78 s each on 16 vCPUs (AMD EPYC, Intel Xeon)."]}